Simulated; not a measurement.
{"material": "amorphous SiO₂/largely crystalline HfO₂ with an oxide layer of 50% B and 50% Mg", "family": "dipole layers between amorphous silica and largely crystalline hafnia", "design": {"dopant": "Mg", "codopant": "B", "share": 50}, "added_cations_1e14_per_cm2": {"B": 3.63, "Mg": 3.63}, "method": "Learned potentials made this structure. NEP89 quenched the two films, and PET-MAD relaxed them, and then, with every mass set to 25 u, melted the middle of the stack at 5000 K, held it at 3200 K for 4.5 ps, cooled it to 1400 K in 9 ps and then to 100 K, and relaxed it. r²SCAN at 500 eV (PAW, Γ point, dipole correction) then relaxed it for up to 12 steps, towards 0.12 eV/Å. Atoms tagged 0 stayed where the potentials put them, and those tagged 2 moved as one body. The undoped stacks' and crystalline oxides' values were calculated beforehand in the DFT code, with the same PAW files. A threshold shift is the vacuum step of a blank, which is the same stack with a layer of HfO₂, less this stack's.", "check_against_measurements": "This method missed its check: for six elements, differences between mean shifts were 0.32 V off, where 0.25 was allowed and predicting no change gives 0.44. That supports a large change's direction, and not its size. The other quantities are unchecked.", "limits": "There is no silicon channel, gate metal or fixed charge, and the layer was put at the interface by hand. The potentials have no explicit long-range electrostatics. PET-MAD's energies favour large dipoles more than r²SCAN's do, so it probably exaggerates differences between layers. The slab's free faces can set its gap. The melt's height is fixed by an assumed volume for each oxide, which the added thickness mostly repeats.", "note": "This is one small glass. Its step scatters from glass to glass by 0.6 to 1.2 V, depending on the layer, so only the mean of many is a prediction. A state's shares are as the DFT code divides it among the atoms, and another division would give other shares.", "zero_of_the_shifts": "The blank only adds HfO₂ to HfO₂, which should shift nothing, yet its vacuum step lies 0.26 ± 0.05 V from that of the stack with no layer, for an unknown cause. So the zero of these shifts is unsure by about that much, and those from the blank were mostly more negative than the measured ones. This layer's mean shift is negative from the blank and positive from the stack with no layer, so the calculation doesn't show which way it moves a threshold.", "threshold_shift_of_all_cells_V": {"mean": -0.23, "standard_error": 0.079, "cells": 127, "mean_from_the_stack_with_no_layer": 0.039}, "r2SCAN": {"vacuum_step_hafnia_less_silica_eV": 0.25, "slab_gap_eV": 3.125, "highest_filled_state_shares": {"O": 0.96, "Si": 0.0, "Hf": 0.04, "Mg": 0.0, "B": 0.0}, "lowest_empty_state_shares": {"O": 0.59, "Si": 0.37, "Hf": 0.0, "Mg": 0.04, "B": 0.0}, "threshold_shift_V": -2.075, "largest_force_left_eV_per_angstrom": 0.111, "dopants": {"B": {"effective_coordination_number": 2.94, "oxygen_bond_angstrom": 1.375, "share_of_its_oxygens_on_Si": 0.18, "share_of_its_oxygens_on_Hf": 0.73}, "Mg": {"effective_coordination_number": 3.79, "oxygen_bond_angstrom": 1.992, "share_of_its_oxygens_on_Si": 0.47, "share_of_its_oxygens_on_Hf": 0.67}}, "Si_O_Si_bridges": 43, "oxygens_on_one_Si": 9, "O_O_bonds": 0}, "structure_from_the_learned_potentials": {"cell_angstrom": [10.5, 10.5, 28.0], "elements": "O Si O O O O O O Si Si O O O Si O O O Si O O Si O O O Si Si O Si Si Si Si O O O O O O Si Si O Si O Si O O O O O Si Si O O O Si O O O Si O O Si O Si O O Si Si O O O O O Hf O O O Hf O O O O O O O O O Hf O Hf O O O O O O O Hf O O O O O Hf O Hf O O O Hf O Hf Hf Hf O O O Hf O Hf Hf O O O Hf Hf O Hf O Hf O O Hf O O O Hf O Hf Hf Hf O Hf O O Mg B Mg O O O O B Mg Mg O O O B O O B O", "tags": "110000110001111101010001101100011000100010010101110001001001010101101000212111222211222212122122111221111212222212121111211221222122111112122111111111111111111111", "positions_angstrom": [[3.263, 6.193, 12.894], [0.553, 1.412, 8.9], [7.84, 9.416, 5.483], [8.157, 5.403, 7.272], [1.144, 0.239, 5.729], [3.814, 4.537, 5.47], [7.449, 9.148, 10.023], [6.813, 0.961, 9.43], [5.002, 1.686, 6.005], [2.759, 5.348, 6.432], [5.724, 2.92, 5.259], [3.588, 0.44, 11.791], [4.856, 9.71, 9.886], [4.68, 9.849, 11.513], [7.897, 6.046, 11.421], [8.632, 8.652, 12.214], [7.448, 3.324, 8.78], [9.367, 5.507, 11.045], [1.737, 1.59, 7.851], [4.318, 8.354, 12.032], [8.158, 5.497, 5.644], [0.932, 2.723, 5.531], [3.029, 6.828, 5.851], [9.41, 5.091, 9.484], [10.121, 8.281, 11.653], [9.995, 9.21, 8.535], [10.174, 8.772, 10.072], [3.241, 4.652, 13.353], [6.322, 9.556, 6.049], [4.019, 7.942, 6.467], [8.679, 4.283, 8.322], [5.109, 5.483, 9.894], [9.712, 4.138, 11.83], [1.177, 5.092, 6.331], [6.14, 9.698, 7.666], [0.122, 8.522, 5.486], [0.986, 0.699, 15.316], [4.744, 5.787, 8.329], [5.435, 4.437, 5.714], [9.903, 0.354, 8.584], [7.124, 5.467, 12.73], [5.652, 0.36, 5.388], [0.051, 3.935, 6.109], [6.362, 4.163, 12.016], [9.838, 3.474, 7.504], [5.15, 2.909, 9.962], [8.956, 8.503, 7.522], [5.936, 6.484, 13.13], [4.486, 7.238, 13.162], [6.193, 2.308, 8.892], [4.578, 7.365, 7.903], [5.369, 8.294, 5.635], [9.338, 4.465, 5.155], [7.739, 9.846, 11.53], [8.583, 6.984, 5.244], [2.973, 9.179, 6.376], [0.662, 2.086, 10.274], [1.333, 9.26, 6.333], [5.412, 1.902, 7.55], [3.859, 3.915, 11.928], [9.041, 8.372, 5.9], [6.214, 10.128, 12.129], [1.845, 1.586, 6.232], [8.567, 0.678, 11.5], [5.596, 4.886, 7.276], [5.144, 4.191, 10.938], [6.298, 9.938, 9.227], [3.397, 1.702, 5.822], [4.101, 4.654, 14.736], [3.217, 5.222, 8.015], [0.969, 8.95, 7.89], [6.674, 5.241, 5.015], [6.403, 7.798, 22.559], [0.987, 3.88, 18.637], [10.359, 6.059, 22.932], [9.086, 6.195, 19.375], [2.875, 1.422, 15.556], [9.422, 3.264, 15.445], [2.301, 9.555, 22.979], [5.106, 9.546, 22.928], [2.62, 4.3, 21.155], [10.4, 4.311, 20.969], [1.742, 5.918, 16.958], [3.835, 5.794, 19.265], [2.302, 6.049, 22.973], [7.876, 0.801, 21.168], [6.402, 0.798, 22.555], [7.548, 9.551, 22.985], [9.624, 4.378, 18.724], [10.406, 0.802, 20.972], [0.713, 8.842, 12.696], [10.352, 2.562, 22.923], [2.626, 0.8, 21.164], [4.794, 4.457, 17.044], [5.156, 7.792, 20.97], [7.878, 7.805, 21.174], [2.742, 4.158, 18.001], [2.391, 3.131, 16.41], [3.937, 2.797, 19.15], [5.149, 4.297, 20.963], [2.296, 2.554, 22.974], [6.478, 10.3, 17.888], [8.089, 0.884, 18.752], [8.694, 9.532, 19.334], [4.852, 0.824, 18.718], [10.408, 7.816, 20.979], [4.027, 0.941, 17.018], [7.872, 4.306, 21.162], [3.74, 6.049, 21.446], [7.543, 2.551, 22.974], [8.99, 6.055, 21.458], [1.152, 4.303, 22.552], [10.294, 4.112, 13.824], [5.155, 0.794, 20.968], [8.732, 0.782, 16.931], [5.105, 6.042, 22.924], [4.492, 7.636, 18.811], [1.245, 8.026, 16.118], [8.103, 7.744, 18.597], [0.886, 9.277, 14.653], [5.101, 2.55, 22.921], [0.552, 5.62, 14.899], [6.426, 2.197, 18.9], [1.158, 7.805, 22.562], [1.152, 0.804, 22.557], [6.298, 6.969, 18.573], [3.741, 9.55, 21.451], [7.548, 6.048, 22.983], [8.986, 2.555, 21.449], [3.352, 7.66, 17.215], [10.358, 9.563, 22.943], [3.736, 2.551, 21.444], [5.494, 9.786, 15.25], [7.538, 0.972, 14.608], [9.054, 2.534, 19.34], [9.493, 1.3, 14.987], [10.318, 2.112, 13.349], [6.398, 4.299, 22.551], [7.393, 9.871, 15.964], [8.994, 9.555, 21.463], [2.626, 7.803, 21.167], [5.853, 4.126, 18.808], [9.442, 9.682, 14.915], [6.17, 3.596, 15.302], [2.967, 2.098, 12.358], [4.295, 9.192, 14.959], [9.696, 2.126, 11.552], [4.31, 7.846, 14.633], [9.859, 5.402, 16.932], [4.027, 9.551, 19.327], [10.388, 6.663, 11.502], [2.16, 7.258, 16.746], [5.909, 1.888, 14.246], [7.942, 4.47, 15.896], [8.051, 8.15, 16.718], [8.172, 5.077, 13.903], [3.078, 9.833, 14.897], [5.026, 4.215, 15.668], [1.872, 3.8, 13.357], [3.986, 1.985, 14.054], [0.486, 5.657, 16.236], [7.569, 4.419, 17.901]]}, "structure_after_r2SCAN": {"cell_angstrom": [10.5, 10.5, 28.0], "elements": "O Si O O O O O O Si Si O O O Si O O O Si O O Si O O O Si Si O Si Si Si Si O O O O O O Si Si O Si O Si O O O O O Si Si O O O Si O O O Si O O Si O Si O O Si Si O O O O O Hf O O O Hf O O O O O O O O O Hf O Hf O O O O O O O Hf O O O O O Hf O Hf O O O Hf O Hf Hf Hf O O O Hf O Hf Hf O O O Hf Hf O Hf O Hf O O Hf O O O Hf O Hf Hf Hf O Hf O O Mg B Mg O O O O B Mg Mg O O O B O O B O", "tags": "110000110001111101010001101100011000100010010101110001001001010101101000212111222211222212122122111221111212222212121111211221222122111112122111111111111111111111", "positions_angstrom": [[3.051, 6.281, 12.839], [0.575, 1.385, 8.929], [7.84, 9.416, 5.483], [8.157, 5.403, 7.272], [1.144, 0.239, 5.729], [3.814, 4.537, 5.47], [7.4, 9.14, 9.973], [6.733, 0.984, 9.482], [5.002, 1.686, 6.005], [2.759, 5.348, 6.432], [5.724, 2.92, 5.259], [3.652, 0.621, 11.705], [4.785, 9.71, 9.83], [4.595, 9.889, 11.454], [7.722, 6.019, 11.353], [8.496, 8.517, 12.161], [7.448, 3.324, 8.78], [9.203, 5.464, 11.053], [1.737, 1.59, 7.851], [4.048, 8.454, 11.968], [8.158, 5.497, 5.644], [0.932, 2.723, 5.531], [3.029, 6.828, 5.851], [9.387, 5.092, 9.489], [10.01, 8.217, 11.641], [9.995, 9.21, 8.535], [10.137, 8.719, 10.06], [2.964, 4.733, 13.275], [6.322, 9.556, 6.049], [4.019, 7.942, 6.467], [8.679, 4.283, 8.322], [5.034, 5.52, 9.902], [9.454, 4.068, 11.825], [1.177, 5.092, 6.331], [6.14, 9.698, 7.666], [0.122, 8.522, 5.486], [0.491, 0.629, 15.503], [4.744, 5.787, 8.329], [5.435, 4.437, 5.714], [9.903, 0.354, 8.584], [6.895, 5.533, 12.679], [5.652, 0.36, 5.388], [0.051, 3.935, 6.109], [6.144, 4.208, 12.031], [9.838, 3.474, 7.504], [5.066, 2.97, 9.912], [8.956, 8.503, 7.522], [5.712, 6.591, 13.025], [4.256, 7.342, 13.101], [6.157, 2.338, 8.91], [4.578, 7.365, 7.903], [5.369, 8.294, 5.635], [9.338, 4.465, 5.155], [7.661, 9.76, 11.515], [8.583, 6.984, 5.244], [2.973, 9.179, 6.376], [0.662, 2.032, 10.326], [1.333, 9.26, 6.333], [5.412, 1.902, 7.55], [3.635, 3.976, 11.86], [9.041, 8.372, 5.9], [6.134, 10.0, 12.081], [1.845, 1.586, 6.232], [8.543, 0.561, 11.532], [5.596, 4.886, 7.276], [4.971, 4.218, 10.93], [6.244, 9.957, 9.225], [3.397, 1.702, 5.822], [3.764, 4.716, 14.688], [3.217, 5.222, 8.015], [0.969, 8.95, 7.89], [6.674, 5.241, 5.015], [5.804, 7.839, 22.508], [0.451, 3.818, 18.58], [9.761, 6.1, 22.881], [8.527, 6.225, 19.329], [2.324, 1.489, 15.543], [9.029, 3.277, 15.408], [1.703, 9.596, 22.928], [4.508, 9.588, 22.878], [2.021, 4.341, 21.104], [9.802, 4.352, 20.918], [1.223, 5.954, 17.026], [3.253, 5.84, 19.214], [1.703, 6.091, 22.922], [7.277, 0.842, 21.117], [5.803, 0.839, 22.504], [6.949, 9.593, 22.934], [9.11, 4.4, 18.714], [9.808, 0.843, 20.921], [0.528, 8.839, 12.713], [9.753, 2.604, 22.872], [2.027, 0.841, 21.113], [4.304, 4.429, 17.021], [4.558, 7.833, 20.919], [7.28, 7.846, 21.123], [2.207, 4.186, 17.989], [1.861, 3.222, 16.337], [3.373, 2.809, 19.122], [4.55, 4.338, 20.912], [1.697, 2.595, 22.923], [5.944, 10.363, 17.802], [7.546, 0.916, 18.699], [8.12, 9.564, 19.286], [4.306, 0.855, 18.681], [9.81, 7.857, 20.928], [3.501, 1.023, 16.971], [7.274, 4.347, 21.111], [3.141, 6.09, 21.395], [6.944, 2.593, 22.923], [8.392, 6.096, 21.407], [0.553, 4.345, 22.501], [9.994, 4.124, 13.835], [4.556, 0.835, 20.916], [8.253, 0.782, 16.894], [4.506, 6.084, 22.873], [3.953, 7.669, 18.777], [0.746, 8.04, 16.146], [7.57, 7.774, 18.551], [0.446, 9.28, 14.686], [4.502, 2.591, 22.87], [0.147, 5.638, 14.93], [5.882, 2.227, 18.874], [0.559, 7.846, 22.511], [0.554, 0.845, 22.506], [5.76, 7.016, 18.544], [3.143, 9.592, 21.4], [6.949, 6.089, 22.932], [8.387, 2.596, 21.398], [2.894, 7.663, 17.124], [9.759, 9.604, 22.892], [3.138, 2.592, 21.393], [5.026, 10.118, 15.093], [7.156, 1.022, 14.55], [8.486, 2.572, 19.292], [9.089, 1.321, 14.974], [10.149, 2.096, 13.423], [5.799, 4.34, 22.5], [6.965, 9.919, 15.897], [8.396, 9.596, 21.412], [2.028, 7.844, 21.116], [5.351, 4.144, 18.78], [8.981, 9.681, 14.843], [5.74, 3.54, 15.326], [2.718, 2.148, 12.28], [3.892, 9.363, 14.837], [9.612, 2.06, 11.589], [4.114, 8.017, 14.553], [9.344, 5.429, 16.907], [3.466, 9.589, 19.268], [10.248, 6.592, 11.536], [1.672, 7.266, 16.751], [5.362, 1.709, 14.443], [7.528, 4.476, 15.854], [7.523, 8.18, 16.667], [7.894, 5.143, 13.883], [2.616, 9.868, 14.804], [4.608, 4.201, 15.658], [1.56, 3.956, 13.218], [3.476, 2.042, 14.066], [0.001, 5.68, 16.264], [7.06, 4.433, 17.866]]}, "run_times": ["melt and quench of 2 cells with the learned potential PET-MAD, 64 runs (162 atoms): 2,674 to 4,575 s each on 4 vCPUs (AMD EPYC, Intel Xeon).", "r²SCAN relaxation, 128 runs (162 atoms): 99 to 1,332 s each on 16 vCPUs (AMD EPYC, Intel Xeon).", "HSE06 single point, 4 runs (162 atoms): 365 to 832 s each on 16 vCPUs (AMD EPYC, Intel Xeon)."]}